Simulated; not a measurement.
{"formula": "Gd1.25Bi0.75Sn2O7", "space_group": "Fd-3m", "property": "random alloy", "of": {"alloy": "(Gd1-xBix)2Sn2O7", "x": 0.375}, "method": {"name": "r²SCAN on a special quasirandom cell of 88 atoms, at 0 K and without the entropy of mixing; the gap is HSE06's without spin–orbit coupling, from that cell's highest filled level to its lowest empty one", "program": "The DFT code, and icet 4.0 for the arrangement", "known_error": "In our tests on crystals other than halides to which it gave 4 to 6 eV, HSE06 missed 14 measured band gaps by 0.4 eV on average, nearly always too narrow, and 28 edges of absorption by as much, either way."}, "notes": ["The gap is that of one small arrangement, whose outermost levels may lie on a few atoms, so it can differ in a larger cell.", "In our tests two codes' mixing energies differed by up to 1.3 meV per atom, which here would be 0.03 eV in the interaction parameter.", "r²SCAN can choose the wrong magnetic order for an end member, or give one to a crystal that really has none.", "Spin–orbit coupling is left out, which may narrow the gap.", "The distances are means over each shared site's 8 nearest atoms in the structure that is given, and leave out any bond that the cell has formed since."], "caution": "Some of these results are doubtful; see the notes after them.", "structure": {"origin_choice": 2, "cell": {"a": 10.552}, "sites": [[{"Gd": 0.625, "Bi": 0.375}, "16c", 0, 0, 0], ["Sn", "16d", 0.5, 0.5, 0.5], ["O", "8a", 0.125, 0.125, 0.125], ["O", "48f", 0.4173, 0.125, 0.125]], "relaxed_in": "r²SCAN", "starting_structure": "one between the relaxed Gd2Sn2O7 and Bi2Sn2O7, both begun in the structure of Gd2Sn2O7, which is a calculated one from the Materials Project"}, "values": {"band_gap_eV": 4.47, "mixing_energy_meV_per_atom": -4.4, "interaction_parameter_eV_per_shared_site": -0.103, "formation_energy_eV_per_atom": -2.36, "net_spin_moment_μB_per_atom": 0.0, "mean_sizes_of_spin_moments_in_atomic_spheres_μB": {"Gd": 6.85}, "density_g_per_cm3": 7.95, "volume_Å3_per_atom": 13.35, "volume_above_vegards_law_percent": 0.5, "mean_lengths_of_the_given_structures_bonds_Å": {"Gd–O": 2.47, "Bi–O": 2.55}}, "ground_state": {"method": "r²SCAN", "program": "dft", "energy_above_hull_meV_per_atom": 4}, "notes_on_the_results": {"notes": ["The cell didn't keep the structure that is given, since the atoms of one kind of site moved 0.17 Å together, so its values are those of a distorted form.", "By a learned potential, Bi2Sn2O7 would distort in this structure and gain 13 meV per atom. Its energy and volume leave that out, while the alloy's cell was free to distort, so the mixing energy may be too low, and the departure from Vegard's law may be the distortion's.", "Among measured and predicted phases the hull is of Gd2Sn2O7 (Fd-3m) and Bi2Sn2O7 (Cc), and lies 8 meV per atom below the end members in this structure, from which the mixing energy is taken.", "The cell's spins were started in the antiferromagnetic order that was found for Gd2Sn2O7. No other start was tried, so a lower state may exist, and a real alloy's spins may be disordered. The mixing energy is taken from each end member's own lowest state, which for Bi2Sn2O7 has no moments.", "The search for the arrangement kept half of the Bi atoms on the sites of each direction of spin, as a random alloy has them on average.", "The structure is the supercell's average, in Gd2Sn2O7's symmetry, and the atoms lie up to 0.31 Å from its sites. A learned potential took the relaxation's first steps, and DFT finished it.", "The formation energy is relative to rhombohedral Bi, ferromagnetic hcp Gd, grey Sn and O₂ molecules."]}, "run_times": {"this_property": ["r²SCAN single point, 8 runs (22 atoms, spin-polarised): from 6 s (3×3×3 k-mesh, light settings) to 40 s (5×5×5 k-mesh) on 4 vCPUs, summing to 2.2 min.", "r²SCAN single point, 3 runs (spin-polarised): from 14 s (44 atoms, 32 k-points, light settings) to 13 min (88 atoms, 45 k-points) on 16 vCPUs, summing to 13 min.", "r²SCAN relaxation (22 atoms, 3×3×3 k-mesh, spin-polarised, 5 steps): 15 s on 4 vCPUs (Intel Xeon 6975P-C).", "r²SCAN relaxation (88 atoms, 12 k-points, spin-polarised, 6 steps): 2.3 min on 16 vCPUs (Intel Xeon).", "r²SCAN single point with band energies (22 atoms, 5×5×5 k-mesh, bands at 51 k-points, spin-polarised): 4 s on one H100 GPU.", "r²SCAN single point with band energies, 2 runs (22 atoms, spin-polarised): 25 s (3×3×3 k-mesh, bands at 10 k-points) and 68 s (5×5×5 k-mesh, bands at 4 k-points) on 4 vCPUs (Intel Xeon).", "r²SCAN single point with band energies, 2 runs (88 atoms, 45 k-points, spin-polarised): 7.6 min (bands at 37 k-points) and 20 min (bands at 14 k-points) on 16 vCPUs (Intel Xeon).", "r²SCAN+SOC single point with band energies (22 atoms, 3×3×3 k-mesh, bands at 10 k-points): 99 s on 16 vCPUs (AMD EPYC).", "The learned potential PET-MAD, first guess at the structure, which DFT may not use (22 atoms): 11 s on 4 vCPUs (AMD EPYC).", "r²SCAN single point, 3 runs (22 atoms): from 10 s (3×3×3 k-mesh, spin-polarised) to 17 s (4×4×4 k-mesh, spin-polarised) on 4 vCPUs (AMD EPYC), summing to 37 s.", "r²SCAN relaxation, 3 runs (22 atoms, 3×3×3 k-mesh): from 7 s (2 steps) to 11 s (6 steps) on 4 vCPUs (AMD EPYC), summing to 29 s.", "r²SCAN single point with band energies, 3 runs (22 atoms, 3×3×3 k-mesh): from 7 s (bands at 6 k-points) to 13 s (bands at 21 k-points) on 4 vCPUs (AMD EPYC), summing to 28 s.", "The learned potential PET-OMat, relaxations of the shaken end members, with the choice of their supercell (88 atoms): 42 s on 4 vCPUs (Intel Xeon).", "icet and the learned potential PET-OMat, search for a special quasirandom structure, and its relaxation to start DFT from, 2 runs (88 atoms): 58 to 65 s each on 4 vCPUs (AMD EPYC).", "HSE06 single point with band energies (88 atoms, 8 k-points, bands at 1 k-point, spin-polarised): 8.5 min on 32 vCPUs (Intel Xeon).", "Together these used 17 vCPU-hours and 4 s of an H100.", "Of these, the runs added for a random alloy's supercell (methods run: r²SCAN, a learned potential, HSE06) used 17 vCPU-hours and 4 s of an H100.", "A calculation may also rest on runs that weren't added for it.", "Its runs, timed or not, include those on its pure end members."]}}